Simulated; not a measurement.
{"formula": "BaNiGe", "space_group": "Pnma", "property": "optical response and colour of a metal", "method": {"name": "r²SCAN", "program": "dft", "known_error": "In our tests on 21 metals, its reflectance near 633 nm missed the measured one by 4 percentage points in the median, but by 19 to 28 in copper, TiN and AuAl₂, and in an earlier test by 38 in VN."}, "notes": ["The spectrum is that of independent particles, without local fields or spin–orbit coupling. The free electrons' damping isn't calculated, but taken as 0.1 eV. The transitions between bands are smeared by 0.1 eV, and their lifetimes, which would smooth peaks and dips, are left out.", "A reflectance is a flat surface's at normal incidence, and the colour is that of its mirror reflection in daylight. They and ε are means over polarisations. The film is free-standing and has that mean ε, and the sunlight is AM1.5G. The sphere is far smaller than the wavelength, and a value for a range is a mean over photon energy.", "The lowest plasmon is taken as the first energy at which ε₁ rises through zero with an ε₂ under 2, or under 5 if that zero is sharp. The strongest peak of energy loss can lie far higher. Over 8 eV ε₁ often grazes zero, so the plasmon can be many eV wide, and another zero could have counted. Its energy hasn't been tested against measurement."], "values": {"unscreened_plasma_energy_of_free_electrons_eV": 1.87, "least_unscreened_plasma_energy_over_polarisations_eV": 1.34, "polarisation_of_plasmon_and_onset": "along b", "lowest_plasmon_eV": 10.64, "interband_onset_eV": null, "reflectance_percent": {"450 nm": 35, "550 nm": 41, "633 nm": 45, "650 nm": 45}, "permittivity_at_633_nm": {"ε1": 0.96, "ε2": 9.7}, "interband_ε2": {"0.5 eV": 51, "0.75 eV": 46, "1 eV": 28, "1.25 eV": 15, "1.5 eV": 12, "2 eV": 9.5, "3 eV": 8.0, "5 eV": 5.9}, "colour_CIELAB": {"L*": 71, "a*": 0, "b*": 7, "C*": 7}, "sunlight_absorbed_by_an_opaque_piece_percent": 52, "daylight_through_a_10_nm_film_percent": 44, "width_of_hyperbolic_range_eV": 0.0, "absorption_of_a_small_sphere_in_water_um2_per_um3": {"400 to 700 nm": 23, "700 to 1350 nm": 8.0}, "mean_interband_ε2_from_800_to_2500_nm": 30}, "structure": {"cell": {"a": 6.014, "b": 4.175, "c": 12.05}, "sites": [["Ba", "4c", 0.1184, 0.25, 0.1484], ["Ni", "4c", 0.0944, 0.25, 0.4594], ["Ge", "4c", 0.3716, 0.25, 0.8811]], "relaxed_in": "r²SCAN", "starting_structure": "a measured one from the Crystallography Open Database"}, "ground_state": {"method": "r²SCAN", "program": "dft", "energy_above_hull_meV_per_atom": 0, "magnetic_order": "none"}, "notes_on_the_results": {"notes": ["The free electrons' plasma energy is 1.87 eV (1.3 along a, 2.4 along b and 1.8 along c). The plasmon is given for light polarised along b, where the crystal conducts best. That polarisation's ε₁ first rises through zero at 0.22 eV, but with an ε₂ of 74 that is too damped to count as a plasmon. The lowest zero that is sharp, or has little loss, is the plasmon at 10.64 eV.", "Up to 8 eV, the mean ε₂ of the transitions between bands has a local peak of 62 at 0.6 eV. For light polarised along b, the ε₂ of the transitions between bands is already over 1 at 0.3 eV, the lowest energy that is looked at, so no onset is given. A clear window, in which it stays under 1 just above the plasmon, is looked for only where the plasmon lies under 5 eV.", "At 633 nm, by axis, ε is 4.2 + 9.5i along a, −6.8 + 8.7i along b and 5.5 + 11i along c. Depending on the polarisation, it reflects 36% along a, 61% along b and 38% along c, a contrast of 25 points.", "The absorption of a small sphere of it in water has no strong, clear peak between 0.5 and 5 eV, but rises to 58 μm² per μm³ by 5 eV. The sphere's plasmon needs ε₁ near −3.5 and a small ε₂.", "From 0.65 eV to 2.68 eV, ε₁ is negative for one polarisation and positive for another, and that is the widest of several such stretches. But to count as hyperbolic it has to be larger in size than ε₂ in both, and no such range is 0.05 eV wide. Within that stretch it comes nearest at 2.18 eV, where ε is 5.0 + 8.7i along a, −3.9 + 6.6i along b and 4.5 + 11i along c."]}, "run_times": {"this_property": ["r²SCAN single point with independent-particle optics (12 atoms, 216 k-points, 124 empty bands): 38 min on 4 vCPUs (AMD EPYC)."]}}